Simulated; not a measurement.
{"subject": "Diffusion of B along the Σ5 (310)[001] symmetric tilt boundary of Au (fcc)", "series": ["Solutes and the host's own atoms diffusing along the Σ5 (310)[001] symmetric tilt boundary of Au (fcc), in which the moving element changes", "Diffusion of B along grain boundaries of Au (fcc), in which the boundary changes", "Diffusion of B along the Σ5 (310)[001] symmetric tilt boundary of metals, in which the host changes"], "method": "Plane-wave PAW r²SCAN, at a cutoff of 420 eV, with no spin–orbit coupling, zero-point energy, tunnelling or entropy. The periodic cell has 74 sites and one defect, 7.7 Å from its images. Its size is fixed, as are the atoms at its second boundary, 12.4 Å away. The perfect crystal's cell has 108 sites, and meshes that are about as dense. A learned potential proposed the defect's forms and the hops between them, some of several atoms at once, within about 4.5 Å of the boundary. An optimiser of ours then relaxed on r²SCAN's forces the forms that might be lowest, and the forms and saddles of the lowest routes, aiming at 0.03 eV/Å, on 6 k-points and with a Gaussian smearing of 0.25 eV. Those runs had no spin. Hops in which atoms pass from site to site in a ring round the cell were left out. Each relaxed hop was traced from end to end, in steps that move no atom by more than about 1 Å, so a short one may have no points but its ends and its top. No frequencies were calculated. Each energy is a single point on 43 k-points, with a search for lower electronic states, extrapolated from a smearing of 0.15 eV. There the program solves a few k-points and interpolates to the rest, and the search's trials take a coarser mesh. The other methods are such single points on r²SCAN's deciding structures, on 43 k-points, scaled to their own volume of Au: PBEsol (330 eV, lengths × 0.9893) and RPBE (330 eV, lengths × 1.0183). Lengths, charges and moments are r²SCAN's. A route is a chain of hops that carries B on without end, at least partly along the named direction, and its migration barrier is its highest point over that defect's lowest form. Each activation energy counts from the lowest state in its own cell, so where the boundary binds the mover it can have a higher one than the crystal and still carry more. An activation energy adds the cost of forming that defect from the lowest state of B in the same cell, with the host's atoms taken from or given to the perfect crystal. B was made to travel only as an interstitial.", "known_errors": "In random cases without a gap, a second search, twice as hard and on another potential, changed the easiest direction's value by 0.03 eV on average (2% of the mean value), and by over 0.1 eV in 4 of 32, and the other direction's by 0.02 eV on average (1% of the mean value), and by over 0.1 eV in 3 of 32. In tests, mostly of metals' grain boundaries, a new search in a cell of about twice the area changed the easiest direction's value by 0.15 eV on average (8% of the mean value), and by over 0.1 eV in 7 of 12, and the other direction's by 0.13 eV on average (6% of the mean value), and by over 0.1 eV in 3 of 11. One ordered boundary or interface at 0 K isn't a real one, which is more disordered and has many routes.", "lab_check": "This sort missed its lab check, of activation energies in metals. Differences between guests in one metal were off by 0.41 eV, or 148% of their measured size. Differences between metals' self-diffusion were off by 0.50 eV, or 54% of their measured size. Most guests' measurements are of the triple product, which includes segregation, and were compared with the route's top over the guest in the perfect crystal. The median of three of our higher-energy boundaries stood for a polycrystal. Each was taken in its easiest direction, though a real polycrystal needs the harder ones too.", "clean_boundary": {"method": "r²SCAN", "crystal": "fcc", "sigma": 5, "disorientation_deg": 36.87, "energy_J_m2": 0.393, "excess_volume_A": 0.33, "work_of_separation_J_m2": 1.78, "roomiest_hole_radius_A": 2.22, "roomiest_hole_radius_in_the_bulk_A": 2.06, "repeat_in_coincidence_cells": 2, "found_by": "A search of 6,749 trials on interatomic potentials, ranked by the learned PET-MAD, varied the grains' slide, the boundary's number of atoms and its repeat, at the crystal's composition. r²SCAN relaxed the lowest candidates, and this is the lowest of those that ended soundly, or the simplest that ties with it. Another form lies within 3% of its energy."}, "in_the_perfect_crystal": [{"defect": "B on a site", "searched": {"PET-MAD": {"starts": 5, "forms": 1}, "r²SCAN": {"forms": 1}}, "forms": [{"form": "A", "B": {"neighbours_A": {"Au": [2.11, 2.11, 2.11, 2.12, 2.16]}, "next_atom_beyond_those_A": 3.52, "Voronoi_volume_A3": 13.3, "from_the_nearest_Au_site_A": 1.99, "Bader_charge_e": 0.54}, "over_the_lowest_form_eV": {"r²SCAN": 0.0}}], "lowest_form_over_the_lowest_state_of_B_here_eV": {"r²SCAN": 0.27, "PBEsol": 0.46, "RPBE": 0.2}}, {"defect": "B as an interstitial", "searched": {"PET-MAD": {"starts": 27, "forms": 3, "paths": 39}, "r²SCAN": {"forms": 3, "paths": 5}}, "forms": [{"form": "A", "B": {"neighbours_A": {"Au": [2.17, 2.17, 2.17, 2.17, 2.17, 2.18]}, "next_atom_beyond_those_A": 3.6, "Voronoi_volume_A3": 10.2, "Bader_charge_e": 0.44}, "over_the_lowest_form_eV": {"r²SCAN": 0.0}}, {"form": "B", "B": {"neighbours_A": {"Au": [2.05, 2.05, 2.05, 2.06]}, "next_atom_beyond_those_A": 3.4, "Voronoi_volume_A3": 12.8, "Bader_charge_e": 0.78}, "over_the_lowest_form_eV": {"r²SCAN": 0.51}}], "lowest_form_over_the_lowest_state_of_B_here_eV": {"r²SCAN": 0.0, "PBEsol": 0.0, "RPBE": 0.0}, "main_hops": [{"hop": 1, "between_forms": ["A", "B"], "atoms_that_move_A": [["B", 1.77]], "B_at_the_top": {"neighbours_A": {"Au": [2.04, 2.04, 2.05, 2.29]}, "next_atom_beyond_those_A": 2.79, "Voronoi_volume_A3": 11.9, "Bader_charge_e": 0.65}, "top_over_its_two_ends_eV": {"r²SCAN": [0.61, 0.1]}, "top_over_the_lowest_form_eV": {"r²SCAN": 0.61}}], "lowest_route_in_any_direction": {"hops_in_a_repeat": 2, "repeat_A": 2.91, "highest_hop": 1, "migration_barrier_eV": {"r²SCAN": 0.61, "PBEsol": 0.75, "RPBE": 0.59}}}], "at_the_boundary": [{"defect": "B on a site", "searched": {"PET-MAD": {"starts": 42, "forms": 25}, "r²SCAN": {"forms": 5}}, "forms": [{"form": "A", "B": {"height_A": 0.72, "neighbours_A": {"Au": [2.12, 2.13, 2.17, 2.18, 2.19]}, "next_atom_beyond_those_A": 3.38, "Voronoi_volume_A3": 12.6, "from_the_nearest_Au_site_A": 1.69, "Bader_charge_e": 0.53}, "host_atoms_well_off_their_sites": 1, "over_the_lowest_form_eV": {"r²SCAN": 0.0}}], "lowest_form_over_the_lowest_state_of_B_here_eV": {"r²SCAN": 0.1, "PBEsol": 0.18, "RPBE": 0.01}}, {"defect": "B as an interstitial", "searched": {"PET-MAD": {"starts": 171, "forms": 116, "paths": 858}, "r²SCAN": {"forms": 33, "paths": 18, "further_tops_looked_at": 68}}, "forms": [{"form": "A", "B": {"height_A": 0.98, "neighbours_A": {"Au": [2.25, 2.25, 2.25, 2.25, 2.27, 2.27]}, "next_atom_beyond_those_A": 3.32, "Voronoi_volume_A3": 12.2, "Bader_charge_e": 0.4}, "over_the_lowest_form_eV": {"r²SCAN": 0.0}}, {"form": "B", "B": {"height_A": 0.98, "neighbours_A": {"Au": [2.24, 2.25, 2.25, 2.25, 2.27, 2.27]}, "next_atom_beyond_those_A": 3.32, "Voronoi_volume_A3": 12.2, "Bader_charge_e": 0.41}, "host_atoms_well_off_their_sites": 4, "over_the_lowest_form_eV": {"r²SCAN": 0.0}}, {"form": "C", "B": {"height_A": 0.98, "neighbours_A": {"Au": [2.25, 2.25, 2.25, 2.25, 2.26, 2.27]}, "next_atom_beyond_those_A": 3.32, "Voronoi_volume_A3": 12.2, "Bader_charge_e": 0.4}, "host_atoms_well_off_their_sites": 4, "over_the_lowest_form_eV": {"r²SCAN": 0.0}}, {"form": "D", "B": {"height_A": 0.28, "neighbours_A": {"Au": [2.22, 2.23, 2.25, 2.25, 2.26, 2.31]}, "next_atom_beyond_those_A": 3.02, "Voronoi_volume_A3": 11.8, "Bader_charge_e": 0.39}, "over_the_lowest_form_eV": {"r²SCAN": 0.02}}, {"form": "E", "B": {"height_A": 0.38, "neighbours_A": {"Au": [2.11, 2.11, 2.18, 2.18, 2.2]}, "next_atom_beyond_those_A": 3.4, "Voronoi_volume_A3": 12.7, "Bader_charge_e": 0.51}, "host_atoms_well_off_their_sites": 1, "over_the_lowest_form_eV": {"r²SCAN": 0.04}}, {"form": "F", "B": {"height_A": 0.35, "neighbours_A": {"Au": [2.19, 2.24, 2.27, 2.27, 2.29, 2.3]}, "next_atom_beyond_those_A": 2.75, "Voronoi_volume_A3": 11.5, "Bader_charge_e": 0.37}, "host_atoms_well_off_their_sites": 3, "over_the_lowest_form_eV": {"r²SCAN": 0.05}}, {"form": "G", "B": {"height_A": 1.1, "neighbours_A": {"Au": [2.18, 2.26, 2.27, 2.28, 2.29, 2.3, 2.72]}, "next_atom_beyond_those_A": 3.24, "Voronoi_volume_A3": 11.5, "Bader_charge_e": 0.37}, "over_the_lowest_form_eV": {"r²SCAN": 0.07}}, {"form": "H", "B": {"height_A": 0.71, "neighbours_A": {"Au": [2.11, 2.13, 2.15, 2.2, 2.23]}, "next_atom_beyond_those_A": 3.16, "Voronoi_volume_A3": 12.4, "Bader_charge_e": 0.5}, "over_the_lowest_form_eV": {"r²SCAN": 0.12}}, {"form": "I", "B": {"height_A": 0.7, "neighbours_A": {"Au": [2.11, 2.13, 2.16, 2.2, 2.23]}, "next_atom_beyond_those_A": 3.17, "Voronoi_volume_A3": 12.5, "Bader_charge_e": 0.5}, "over_the_lowest_form_eV": {"r²SCAN": 0.12}}, {"form": "J", "B": {"height_A": 1.66, "neighbours_A": {"Au": [2.15, 2.19, 2.2, 2.21, 2.32, 2.37]}, "next_atom_beyond_those_A": 3.22, "Voronoi_volume_A3": 11.7, "Bader_charge_e": 0.45}, "host_atoms_well_off_their_sites": 2, "over_the_lowest_form_eV": {"r²SCAN": 0.13}}, {"form": "K", "B": {"height_A": 1.29, "neighbours_A": {"Au": [2.16, 2.16, 2.19, 2.2, 2.2, 2.24]}, "next_atom_beyond_those_A": 3.26, "Voronoi_volume_A3": 10.7, "Bader_charge_e": 0.44}, "over_the_lowest_form_eV": {"r²SCAN": 0.14}}, {"form": "L", "B": {"height_A": 2.62, "neighbours_A": {"Au": [2.09, 2.13, 2.15, 2.23, 2.24]}, "next_atom_beyond_those_A": 3.11, "Voronoi_volume_A3": 12.4, "Bader_charge_e": 0.5}, "host_atoms_well_off_their_sites": 2, "over_the_lowest_form_eV": {"r²SCAN": 0.19}}, {"form": "M", "B": {"height_A": 2.08, "neighbours_A": {"Au": [2.1, 2.12, 2.13, 2.16, 2.22]}, "next_atom_beyond_those_A": 3.39, "Voronoi_volume_A3": 12.3, "Bader_charge_e": 0.53}, "host_atoms_well_off_their_sites": 3, "over_the_lowest_form_eV": {"r²SCAN": 0.2}}, {"form": "N", "B": {"height_A": 3.08, "neighbours_A": {"Au": [2.11, 2.2, 2.25, 2.25, 2.25]}, "next_atom_beyond_those_A": 2.83, "Voronoi_volume_A3": 11.8, "Bader_charge_e": 0.47}, "host_atoms_well_off_their_sites": 2, "over_the_lowest_form_eV": {"r²SCAN": 0.29}}], "lowest_form_over_the_lowest_state_of_B_here_eV": {"r²SCAN": 0.0, "PBEsol": 0.0, "RPBE": 0.0}, "main_hops": [{"hop": 1, "between_forms": ["E", "C"], "atoms_that_move_A": [["B", 1.37], ["Au", 1.32], ["Au", 1.26], ["Au", 0.98]], "B_at_the_top": {"height_A": 0.71, "neighbours_A": {"Au": [2.12, 2.14, 2.16, 2.18]}, "next_atom_beyond_those_A": 2.73, "Voronoi_volume_A3": 12.6, "Bader_charge_e": 0.45}, "top_over_its_two_ends_eV": {"r²SCAN": [0.17, 0.2]}, "top_over_the_lowest_form_eV": {"r²SCAN": 0.21}}, {"hop": 2, "between_forms": ["F", "I"], "atoms_that_move_A": [["B", 1.63], ["Au", 1.32], ["Au", 1.23], ["Au", 0.92]], "B_at_the_top": {"height_A": 0.26, "neighbours_A": {"Au": [2.1, 2.12, 2.13, 2.14]}, "next_atom_beyond_those_A": 2.71, "Voronoi_volume_A3": 12.8, "Bader_charge_e": 0.53}, "top_over_its_two_ends_eV": {"r²SCAN": [0.18, 0.1]}, "top_over_the_lowest_form_eV": {"r²SCAN": 0.22}}, {"hop": 3, "between_forms": ["A", "D"], "atoms_that_move_A": [["B", 2.43]], "B_at_the_top": {"height_A": 0.24, "neighbours_A": {"Au": [2.11, 2.11, 2.14, 2.14]}, "next_atom_beyond_those_A": 2.66, "Voronoi_volume_A3": 12.7, "Bader_charge_e": 0.52}, "top_over_its_two_ends_eV": {"r²SCAN": [0.23, 0.21]}, "top_over_the_lowest_form_eV": {"r²SCAN": 0.23}}, {"hop": 4, "between_forms": ["B", "F"], "atoms_that_move_A": [["B", 2.49]], "B_at_the_top": {"height_A": 0.24, "neighbours_A": {"Au": [2.1, 2.11, 2.14, 2.14]}, "next_atom_beyond_those_A": 2.7, "Voronoi_volume_A3": 12.7, "Bader_charge_e": 0.52}, "top_over_its_two_ends_eV": {"r²SCAN": [0.23, 0.19]}, "top_over_the_lowest_form_eV": {"r²SCAN": 0.23}}, {"hop": 5, "between_forms": ["L", "N"], "atoms_that_move_A": [["B", 1.3]], "B_at_the_top": {"height_A": 2.91, "neighbours_A": {"Au": [2.11, 2.19, 2.2, 2.27, 2.39, 2.62]}, "next_atom_beyond_those_A": 2.99, "Voronoi_volume_A3": 11.8, "Bader_charge_e": 0.44}, "top_over_its_two_ends_eV": {"r²SCAN": [0.13, 0.03]}, "top_over_the_lowest_form_eV": {"r²SCAN": 0.32}}, {"hop": 6, "between_forms": ["M", "A"], "atoms_that_move_A": [["B", 1.19], ["Au", 1.1], ["Au", 1.07]], "B_at_the_top": {"height_A": 1.77, "neighbours_A": {"Au": [2.12, 2.15, 2.15, 2.21, 2.37, 2.64]}, "next_atom_beyond_those_A": 3.17, "Voronoi_volume_A3": 11.9, "Bader_charge_e": 0.44}, "top_over_its_two_ends_eV": {"r²SCAN": [0.12, 0.32]}, "top_over_the_lowest_form_eV": {"r²SCAN": 0.32}}, {"hop": 7, "between_forms": ["J", "D"], "atoms_that_move_A": [["B", 2.62], ["Au", 1.13]], "B_at_the_top": {"height_A": 1.0, "neighbours_A": {"Au": [2.05, 2.06, 2.11, 2.13]}, "next_atom_beyond_those_A": 2.94, "Voronoi_volume_A3": 13.6, "Bader_charge_e": 0.61}, "top_over_its_two_ends_eV": {"r²SCAN": [0.23, 0.34]}, "top_over_the_lowest_form_eV": {"r²SCAN": 0.36}}, {"hop": 8, "between_forms": ["K", "N"], "atoms_that_move_A": [["B", 2.42], ["Au", 1.19], ["Au", 1.01]], "B_at_the_top": {"height_A": 1.99, "neighbours_A": {"Au": [2.08, 2.08, 2.1, 2.13]}, "next_atom_beyond_those_A": 2.79, "Voronoi_volume_A3": 12.3, "Bader_charge_e": 0.55}, "top_over_its_two_ends_eV": {"r²SCAN": [0.26, 0.12]}, "top_over_the_lowest_form_eV": {"r²SCAN": 0.41}}], "lowest_route_along_[001]": {"highest_hop": 4, "migration_barrier_eV": {"r²SCAN": 0.23, "PBEsol": 0.32, "RPBE": 0.18}}, "lowest_route_along_[1-30]": {"hops_in_a_repeat": 8, "repeat_A": {"[001]": 4.12, "[1-30]": 6.52}, "highest_hop": 8, "migration_barrier_eV": {"r²SCAN": 0.41, "PBEsol": 0.56, "RPBE": 0.32}}}], "result": {"in the perfect crystal": {"carried_in_r²SCAN_by": "B as an interstitial", "activation_energy_eV": {"r²SCAN": 0.61, "PBEsol": 0.75, "RPBE": 0.59}}, "along [001]": {"carried_in_r²SCAN_by": "B as an interstitial", "activation_energy_eV": {"r²SCAN": 0.23, "PBEsol": 0.32, "RPBE": 0.18}}, "along [1-30]": {"carried_in_r²SCAN_by": "B as an interstitial", "activation_energy_eV": {"r²SCAN": 0.41, "PBEsol": 0.56, "RPBE": 0.32}}, "segregation_energy_eV_negative_if_bound": {"r²SCAN": -0.71, "PBEsol": -0.87, "RPBE": -0.51}, "easiest_top_over_the_lowest_state_in_the_perfect_crystal_eV": {"r²SCAN": -0.48, "PBEsol": -0.56, "RPBE": -0.32}, "easiest_direction_less_the_perfect_crystal_eV": {"r²SCAN": -0.37, "PBEsol": -0.44, "RPBE": -0.41}, "agreement": "The methods agree on the sign. In r²SCAN, PBEsol and RPBE the activation energy is lower along the boundary. They span 0.07 eV, or 16% of the largest.", "with_the_segregation_energy_counted": {"about": "That difference plus the segregation energy is the change in the activation energy of the flux of B, while it's dilute and in equilibrium with the perfect crystal. A strongly bound one soon fills its sites, and then gains less.", "easiest_direction_less_the_perfect_crystal_eV": {"r²SCAN": -1.09, "PBEsol": -1.31, "RPBE": -0.91}, "agreement": "The methods agree on the sign. In r²SCAN, PBEsol and RPBE that flux has a lower activation energy along the boundary. They span 0.40 eV, or 31% of the largest."}, "log10_rates": {"about": "The common logarithm of (kT/h) exp(−E/kT), per second, with that activation energy as E. The prefactor is assumed, and entropies and correlation are left out, so it may be off by a few powers of ten.", "at_100_C": {"easiest direction": {"r²SCAN": 9.8, "PBEsol": 8.6, "RPBE": 10.5, "spread": 1.9}, "perfect crystal": {"r²SCAN": 4.7, "PBEsol": 2.8, "RPBE": 4.9, "spread": 2.1}}, "at_400_C": {"easiest direction": {"r²SCAN": 11.4, "PBEsol": 10.8, "RPBE": 11.8, "spread": 1.0}, "perfect crystal": {"r²SCAN": 8.6, "PBEsol": 7.5, "RPBE": 8.7, "spread": 1.2}}}}, "structures": {"of": "B as an interstitial, at the boundary, relaxed in r²SCAN", "cell_A": [[4.1245, 6.5214, 0.0], [-4.1245, 6.5214, 0.0], [0.0, 0.0, 24.7819]], "boundary_at_z_A": 12.39, "symbols": "Au Au Au Au Au Au Au Au Au Au Au Au Au Au Au Au Au Au Au Au Au Au Au Au Au Au Au Au Au Au Au Au Au Au Au Au Au Au Au Au Au Au Au Au Au Au Au Au Au Au Au Au Au Au Au Au Au Au Au Au Au Au Au Au Au Au Au Au Au Au Au Au Au Au B", "lowest_form_A": [[1.03, 4.71, 0.21], [-3.1, 6.75, 0.44], [-1.19, 8.83, 0.66], [-0.87, 2.31, 0.67], [1.03, 7.2, 1.32], [3.19, 5.26, 1.93], [-1.13, 5.27, 1.93], [3.11, 7.11, 22.86], [-1.05, 7.11, 22.86], [1.03, 2.49, 23.34], [1.03, 8.75, 23.65], [-0.49, 11.14, 24.03], [-1.59, 4.63, 24.04], [1.03, 9.78, 2.41], [1.04, 3.19, 2.58], [-1.05, 7.78, 3.25], [3.12, 7.78, 3.25], [-3.1, 5.84, 3.85], [1.03, 5.82, 3.86], [-1.05, 3.88, 4.46], [-1.01, 10.39, 4.49], [1.02, 8.46, 5.14], [1.04, 1.92, 5.15], [-1.03, 6.46, 5.79], [3.09, 6.46, 5.81], [1.04, 4.5, 6.46], [1.01, 11.01, 6.47], [-1.03, 2.57, 7.03], [-1.03, 9.1, 7.15], [-3.05, 7.11, 7.71], [0.98, 7.12, 7.71], [3.09, 5.14, 8.4], [-1.04, 5.08, 8.36], [1.02, 3.22, 9.2], [1.04, 9.73, 9.23], [3.09, 7.73, 9.46], [-1.04, 7.84, 9.69], [-3.04, 5.94, 10.45], [0.96, 5.95, 10.45], [-1.04, 10.74, 11.03], [-1.03, 4.15, 11.21], [0.38, 1.76, 11.74], [1.72, 8.28, 11.77], [-1.02, 8.37, 12.48], [3.09, 6.18, 13.37], [1.16, 4.11, 13.09], [0.9, 10.64, 13.08], [-1.03, 5.87, 13.6], [-3.12, 7.88, 14.4], [1.05, 7.87, 14.41], [-1.03, 3.34, 14.9], [-1.03, 9.87, 14.99], [1.04, 5.29, 15.64], [-3.1, 5.3, 15.64], [3.1, 7.23, 16.26], [-1.04, 7.22, 16.3], [1.03, 9.21, 16.93], [1.03, 2.68, 16.95], [-1.02, 4.62, 17.58], [-1.04, 11.14, 17.58], [1.04, 6.6, 18.23], [-3.1, 6.57, 18.24], [-1.02, 8.54, 18.9], [-1.04, 2.02, 18.89], [1.03, 10.44, 19.5], [1.03, 3.96, 19.57], [3.03, 5.92, 20.16], [-0.97, 5.92, 20.16], [-3.1, 7.91, 20.76], [1.03, 7.87, 20.91], [-1.0, 9.8, 21.56], [-1.07, 3.28, 21.57], [-3.1, 5.34, 21.88], [1.03, 5.24, 22.23], [-1.04, 6.39, 11.41]], "top_of_the_easiest_route_A": [[1.03, 4.71, 0.21], [-3.1, 6.75, 0.44], [-1.19, 8.83, 0.66], [-0.87, 2.31, 0.67], [1.03, 7.2, 1.32], [3.19, 5.26, 1.93], [-1.13, 5.27, 1.93], [3.11, 7.11, 22.86], [-1.05, 7.11, 22.86], [1.03, 2.49, 23.34], [1.03, 8.75, 23.65], [-0.49, 11.14, 24.03], [-1.59, 4.63, 24.04], [1.04, 9.79, 2.41], [1.03, 3.2, 2.58], [-1.05, 7.79, 3.25], [3.12, 7.79, 3.24], [-3.09, 5.85, 3.84], [1.03, 5.83, 3.86], [-1.04, 3.88, 4.49], [-1.0, 10.4, 4.46], [1.05, 8.45, 5.14], [1.02, 1.92, 5.16], [-1.02, 6.47, 5.8], [3.1, 6.46, 5.79], [1.04, 4.51, 6.44], [1.05, 11.02, 6.46], [-1.03, 2.56, 7.14], [-1.02, 9.11, 7.04], [-3.13, 7.11, 7.71], [1.1, 7.14, 7.73], [3.11, 5.13, 8.39], [-0.99, 5.14, 8.34], [1.05, 3.21, 9.13], [1.05, 9.68, 9.18], [3.18, 7.81, 9.77], [-1.04, 7.72, 9.46], [-3.13, 5.83, 10.35], [1.12, 5.88, 10.38], [-1.03, 10.54, 11.08], [-1.02, 4.15, 10.95], [1.56, 1.66, 11.68], [3.08, 8.47, 12.55], [0.23, 8.17, 11.86], [3.07, 5.85, 13.59], [0.92, 4.1, 13.02], [1.09, 10.68, 12.94], [-1.12, 6.1, 13.48], [-3.08, 7.94, 14.41], [0.98, 7.85, 14.48], [-1.06, 3.42, 14.99], [-1.02, 9.85, 14.88], [1.01, 5.26, 15.66], [-3.13, 5.31, 15.58], [3.09, 7.26, 16.32], [-1.07, 7.24, 16.29], [1.02, 9.22, 16.93], [1.02, 2.69, 16.97], [-1.05, 4.64, 17.59], [-1.04, 11.15, 17.57], [1.02, 6.6, 18.23], [-3.1, 6.57, 18.23], [-1.03, 8.55, 18.9], [-1.06, 2.03, 18.92], [1.01, 10.45, 19.49], [1.03, 3.98, 19.57], [3.02, 5.93, 20.16], [-0.97, 5.93, 20.17], [-3.09, 7.92, 20.76], [1.02, 7.87, 20.91], [-1.0, 9.81, 21.57], [-1.07, 3.29, 21.57], [-3.1, 5.35, 21.88], [1.03, 5.24, 22.24], [1.83, 6.78, 12.15]]}, "run_times": ["search for forms and paths on the learned potential PET-MAD, 22 runs (74 to 109 atoms): 2 to 544 s each on 8 vCPUs (AMD EPYC, Intel Xeon).", "search for forms and paths on the learned potential PET-MAD (75 atoms): 2,105 s on 16 vCPUs (Intel Xeon).", "force constants on the learned potential PET-MAD, from which DFT's optimiser starts, 20 runs (74 to 75 atoms): 25 to 83 s each on 8 vCPUs (AMD EPYC, Intel Xeon).", "r²SCAN relaxations of forms, paths and saddles in the DFT code, 24 runs (74 to 75 atoms): 11 to 168 s each on one H100.", "r²SCAN single point, with a search for lower electronic states, in the DFT code, 24 runs (74 to 75 atoms): 623 to 868 s each on 8 vCPUs (AMD EPYC, AMD EPYC 9755).", "PBEsol stresses of the perfect crystal, for its lattice, in the DFT code (1 atoms): 5 s on 16 vCPUs (AMD EPYC).", "PBEsol single point, with a search for lower electronic states, in the DFT code, 8 runs (74 to 75 atoms): 304 to 386 s each on 8 vCPUs (AMD EPYC, AMD EPYC 9755).", "RPBE stresses of the perfect crystal, for its lattice, in the DFT code (1 atoms): 8 s on 16 vCPUs (AMD EPYC).", "RPBE single point, with a search for lower electronic states, in the DFT code, 8 runs (74 to 75 atoms): 333 to 490 s each on 8 vCPUs (AMD EPYC, AMD EPYC 9755).", "r²SCAN relaxations of forms, paths and saddles in the DFT code, 10 runs (108 to 109 atoms): 29 to 1,053 s each on 8 vCPUs (AMD EPYC 9755).", "r²SCAN single point, with a search for lower electronic states, in the DFT code, 4 runs (108 to 109 atoms): 34 to 47 s each on one H100.", "PBEsol single point, with a search for lower electronic states, in the DFT code, 3 runs (108 to 109 atoms): 20 to 22 s each on one H100.", "RPBE single point, with a search for lower electronic states, in the DFT code, 3 runs (108 to 109 atoms): 12 to 19 s each on one H100.", "r²SCAN single point, with a search for lower electronic states, in the DFT code (108 atoms): 30 s on one H200.", "PBEsol single point, with a search for lower electronic states, in the DFT code (108 atoms): 18 s on one H200.", "RPBE single point, with a search for lower electronic states, in the DFT code (108 atoms): 16 s on one H200."]}